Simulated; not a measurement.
{"formula": "BaFe4O7", "space_group": "P6_3/m", "property": "band gap", "method": {"name": "HSE06, without phonons or spin–orbit coupling", "program": "dft", "known_error": "In our tests on 44 magnetic insulators of 3d metals, HSE06 missed the measured gap, mostly an edge of absorption, by 0.7 eV on average, and was usually too wide."}, "notes": ["HSE06's band edges were sought on its k-mesh, at points where the ground state's bands lie at or near their edges, and where its own levels pointed to a narrower gap. So a place that symmetry doesn't fix is usually taken from those bands, and is only rough.", "Excitations within a partly filled d shell can absorb light far below this gap.", "Coordinates of k are in the reciprocal axes of the conventional cell.", "The remaining notes are on the crystal's structure and ground state.", "r²SCAN+U can choose the wrong magnetic order, or give one to a crystal that really has none."], "values": {"band_gap_eV": 3.29, "gap_type": "indirect", "valence_top_at": "near k = (0.33, 0.33, 0.36)", "conduction_bottom_at": "M", "least_direct_gap_eV": 3.4, "least_direct_gap_at": "near k = (0.28, 0.36, 0.14)", "sizes_of_the_largest_moments_within_atomic_spheres_μB": {"Fe": 4.0}}, "structure": {"cell": {"a": 5.163, "c": 13.837}, "sites": [["Ba", "2c", "1/3", "2/3", 0.25], ["Fe", "4e", 0, 0, 0.1157], ["Fe", "4f", "1/3", "2/3", 0.5084], ["O", "2a", 0, 0, 0.25], ["O", "12i", 0.0093, 0.3556, 0.0818]], "relaxed_in": "r²SCAN+U (U = 2.5 eV on Fe)", "starting_structure": "a measured one from the Crystallography Open Database"}, "ground_state": {"method": "r²SCAN+U", "program": "dft", "energy_above_hull_meV_per_atom": 0, "band_gap_eV": 2.33, "magnetic_order": "antiferromagnetic"}, "run_times": {"this_property": ["HSE06 single point with band energies (24 atoms, 32 k-points, bands at 2 k-points, spin-polarised): 4.0 min on 16 vCPUs (AMD EPYC)."]}}